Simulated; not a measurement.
{"formula": "K4TlBr5", "space_group": "Immm", "property": "band gap", "method": {"name": "HSE06, without phonons or spin–orbit coupling, but for the values that name the coupling", "program": "dft", "known_error": "In our tests on ten halides of Tl or Pb, HSE06 without spin–orbit coupling missed the measured gap by 0.3 eV on average, either way."}, "notes": ["HSE06's band edges were sought on its k-mesh, at points where the ground state's bands lie at or near their edges, and where its own levels pointed to a narrower gap. So a place that symmetry doesn't fix is usually taken from those bands, and is only rough.", "The change that spin–orbit coupling makes to the gap is from HSE06 made self-consistent with it.", "In our tests on five halides of Tl or Pb, HSE06's gap with the coupling was 0.4 to 1.0 eV narrower than the measured one.", "Coordinates of k are in the reciprocal axes of the conventional cell."], "values": {"band_gap_eV": 4.43, "gap_type": "indirect", "valence_top_at": "near k = (0.2, 0.5, 0.5)", "conduction_bottom_at": "zone-boundary point k = (0, 0.5, 0.5)", "least_direct_gap_eV": 4.47, "least_direct_gap_at": "zone-boundary point k = (0, 0.5, 0.5)", "band_gap_with_spin_orbit_eV": 3.97, "least_direct_gap_with_spin_orbit_eV": 4.0}, "structure": {"cell": {"a": 4.626, "b": 6.55, "c": 23.225}, "sites": [["K", "4i", 0, 0, 0.2012], ["K", "4i", 0, 0, 0.4004], ["Tl", "2a", 0, 0, 0], ["Br", "2d", 0.5, 0, 0.5], ["Br", "4j", 0.5, 0, 0.1024], ["Br", "4j", 0.5, 0, 0.3007]], "relaxed_in": "r²SCAN+rVV10", "starting_structure": "a calculated one from the Alexandria database"}, "ground_state": {"method": "r²SCAN+rVV10", "program": "dft", "energy_above_hull_meV_per_atom": 6, "band_gap_eV": 3.98, "band_gap_with_spin_orbit_eV": 3.5, "magnetic_order": "none"}, "notes_on_the_results": {"notes": ["At their nearest, the two edges' k-points lie 0.27 Å⁻¹ apart."]}, "run_times": {"this_property": ["HSE06 single point with band energies, 2 runs (10 atoms, 15 k-points): 11 s (bands at 3 k-points) and 17 s (bands at 8 k-points) on 16 vCPUs (Intel Xeon).", "HSE06+SOC single point with band energies (10 atoms, 15 k-points, bands at 3 k-points): 1.7 min on 16 vCPUs (Intel Xeon).", "Together these used 35 vCPU-minutes."]}}